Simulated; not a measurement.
{"formula": "Rb2Si2O5", "space_group": "C2/c", "property": "Seebeck coefficient against doping and temperature", "of": {"carriers": "holes"}, "method": {"name": "Boltzmann equation at a constant relaxation time, on r²SCAN's bands with spin–orbit coupling", "program": "The DFT code and BoltzTraP2 26.3.1", "known_error": "In our only tests with gaps over 1 eV in r²SCAN, on three oxides and TiCoSb, whose gaps reach 2.2 eV, it fell short of all 14 measured coefficients, typically by a third. Our checks add no k-points between the lines that a note describes, so a value can occasionally be off by several times what they show, above all where many bands cross near an edge, as in a supercell."}, "notes": ["Each mass is that of one parabolic band with as many holes and the same conductivity or Seebeck coefficient.", "While one sign of carrier conducts, the coefficient depends on how the relaxation time changes with energy, and not on its length. The second set of values has scattering in proportion to the density of states, which in doped crystals missed measurements by more, nearly always falling short, and sometimes had the wrong sign.", "Doping only moves the Fermi level in the static crystal's bands, which is crude at 10²¹ per cm³. Phonon drag and polarons are left out, and whether the crystal can be so doped or so heated isn't calculated.", "The remaining notes are on the crystal's structure and ground state.", "The gap in r²SCAN is typically 20 to 30% too narrow, by our tests."], "caution": "Some of these results are doubtful; see the notes after them.", "values": {"net_doping_per_cm3": [1e+18, 1e+19, 1e+20, 1e+21], "seebeck_coefficient_microvolt_per_K": {"300 K": [722, 524, 326, 128], "600 K": [769, 571, 372, 171], "900 K": [807, 609, 410, 212]}, "seebeck_coefficient_with_scattering_by_density_of_states_microvolt_per_K": {"300 K": [679, 481, 284, 99], "600 K": [747, 549, 350, 152], "900 K": [789, 591, 392, 195]}, "seebeck_coefficient_by_axis_microvolt_per_K": {"best conducting": {"300 K": [727, 528, 330, 131], "600 K": [762, 563, 364, 160], "900 K": [785, 587, 388, 185]}, "second": {"300 K": [703, 505, 307, 112], "600 K": [772, 574, 376, 180], "900 K": [830, 631, 433, 241]}, "third": {"300 K": [692, 494, 296, 110], "600 K": [882, 684, 488, 314], "900 K": [948, 750, 552, 357]}}, "conductivity_over_relaxation_time_1e18_per_ohm_m_s": {"300 K": [0.0033, 0.033, 0.32, 2.6], "600 K": [0.0018, 0.018, 0.18, 1.5], "900 K": [0.0012, 0.012, 0.12, 1.0]}, "conductivity_over_relaxation_time_by_axis_1e18_per_ohm_m_s": {"best conducting": {"300 K": [0.0081, 0.081, 0.8, 6.7], "600 K": [0.0044, 0.044, 0.43, 3.7], "900 K": [0.0027, 0.027, 0.26, 2.3]}, "second": {"300 K": [0.0014, 0.014, 0.14, 1.0], "600 K": [0.00071, 0.0071, 0.069, 0.59], "900 K": [0.00049, 0.0049, 0.049, 0.44]}, "third": {"300 K": [0.00039, 0.0039, 0.037, 0.25], "600 K": [0.00027, 0.0027, 0.027, 0.26], "900 K": [0.00033, 0.0033, 0.033, 0.34]}}, "fermi_level_below_the_valence_band_top_eV": {"300 K": [-0.17, -0.11, -0.05, 0.02], "600 K": [-0.39, -0.27, -0.15, -0.02], "900 K": [-0.63, -0.45, -0.27, -0.08]}, "conductivity_mass_in_electron_masses": {"300 K": [8.5, 8.5, 8.7, 11], "600 K": [16, 16, 16, 19], "900 K": [24, 24, 24, 27]}, "seebeck_mass_in_electron_masses": {"300 K": [5.9, 5.9, 5.8, 4.9], "600 K": [4.2, 4.2, 4.2, 3.7], "900 K": [3.8, 3.8, 3.8, 3.6]}, "highest_power_factor_over_relaxation_time_1e10_W_per_m_K2_s": {"300 K": 5.2, "600 K": 4.6, "900 K": 4.7}, "doping_at_that_power_factor_per_cm3": {"300 K": 5e+20, "600 K": 7e+20, "900 K": 1e+21}, "seebeck_coefficient_at_that_power_factor_microvolt_per_K": {"300 K": 191, "600 K": 198, "900 K": 212}, "gap_of_these_bands_eV": 4.76}, "structure": {"cell": {"a": 10.142, "b": 8.417, "c": 14.752, "beta": 89.79}, "sites": [["Rb", "8f", 0.0799, 0.1132, 0.1038], ["Rb", "8f", 0.1512, 0.4004, 0.5727], ["Si", "8f", 0.1142, 0.2056, 0.8191], ["Si", "8f", 0.1394, 0.4122, 0.2941], ["O", "4e", 0, 0.3482, 0.25], ["O", "4e", 0, 0.8632, 0.25], ["O", "8f", 0.0814, 0.1684, 0.9211], ["O", "8f", 0.1307, 0.3943, 0.7959], ["O", "8f", 0.1683, 0.3349, 0.3888], ["O", "8f", 0.2466, 0.3767, 0.2127]], "relaxed_in": "r²SCAN", "starting_structure": "a calculated one from the Materials Project"}, "ground_state": {"method": "r²SCAN", "program": "dft", "energy_above_hull_meV_per_atom": 10, "magnetic_order": "none"}, "notes_on_the_results": {"notes": ["The holes are so heavy that they may hop rather than move in bands, which the calculation assumes.", "The bands have a gap of 4.76 eV, against a gap of 4.76 eV without spin–orbit coupling.", "The sums count the calculated bands' states within 1.2 eV of the band edges, with BoltzTraP2's limit on the Fermi function's argument (fd._FD_XMAX) set to 60. For the second set, our script finds the mean squared velocity at each energy in bins of 0.005 meV, on up to eight randomly shifted k-meshes.", "BoltzTraP2 interpolated the bands from 861 k-points that symmetry leaves distinct, and misses further points near the edges by about 1 meV. The crystal's lattice planes lie up to 14.8 Å apart, so each k-point near a band edge was put on a line of 16 across the zone, at right angles to those planes. As a check, the sums were repeated with lines of half as many, and with a Fourier series that is smoother from one line to the next, each time with other random shifts. That changes the given tables of Seebeck coefficients and conductivities by 4% or less, with a coefficient's size taken as at least 86 μV/K and at most 500.", "The values without an axis are for grains of all orientations side by side. In so low a symmetry the axes are the conductivity's principal ones, which are found anew at each doping and temperature. It can conduct under 5% as well along the third as it does at best, so the coefficient there is of little use.", "The highest power factor is sought among the dopings of 10¹⁷ to 10²¹ per cm³ that give the coefficient the carriers' own sign, and leave the Fermi level within 0.5 eV of the gap. At 900 K it is still rising at one of those limits.", "The remaining notes are on the crystal's structure and ground state.", "The crystal's relaxation moved far from the starting structure.", "The crystal lies 10 meV per atom above another structure of this formula, one built by analogy with a form of Cs₂Si₂O₅, in space group P2_1/c."]}, "run_times": {"this_property": ["r²SCAN+SOC single point with band energies, 3 runs (36 atoms, 16 k-points): from 41 s (bands at 24 k-points) to 1.9 min (bands at 59 k-points) on 16 vCPUs (Intel Xeon), summing to 4.1 min.", "r²SCAN+SOC single point with band energies, 5 runs (36 atoms, 16 k-points, bands at 157 k-points): 5.0 to 8.2 min each on 16 vCPUs (Intel Xeon), summing to 31 min.", "BoltzTraP2, band interpolation and Boltzmann transport, 3 runs (36 atoms, 18 bands): from 13 s (433 irreducible k-points) to 34 s (861 irreducible k-points) on 4 vCPUs (AMD EPYC), summing to 75 s.", "Together these used 9.6 vCPU-hours."]}}